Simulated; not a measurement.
{"formula": "NbWMn4", "space_group": "F-43m", "property": "Bader charges", "method": {"name": "r²SCAN, with Bader's analysis of the density", "program": "our DFT code", "known_error": "In our tests on over 100 crystals, our DFT code's and VASP's mean charges of an element differed by 0.01 e in the median, and by about 0.3 e at most, in perchlorates, where our DFT code's match a calculation with all the electrons."}, "notes": ["A Bader charge is not an oxidation state: in a salt it's usually smaller, and in an alloy it also counts how the atoms share the space.", "Our own script averages the atoms' charges, and gives any maximum of the density on a bond between two like atoms of a non-metal or metalloid to those atoms.", "Electrons between the atoms, as in an electride, count as an atom's unless the density has a maximum there.", "The values leave out spin–orbit coupling.", "The remaining notes are on the crystal's structure and ground state.", "r²SCAN can give a metal moments that are too large, or that the real one lacks, and can choose the wrong order."], "caution": "The crystal's structure or ground state is in some doubt; see the notes after the results.", "values": {"mean_charges_e": {"Nb": 0.87, "W": -0.35, "Mn": -0.13}, "mean_basin_volumes_Å3": {"Nb": 14.9, "W": 19.5, "Mn": 12.5}}, "structure": {"cell": {"a": 6.963}, "sites": [["Nb", "4a", 0, 0, 0], ["W", "4c", 0.25, 0.25, 0.25], ["Mn", "16e", 0.6249, 0.6249, 0.6249]], "relaxed_in": "r²SCAN", "starting_structure": "a calculated one from the Alexandria database"}, "ground_state": {"method": "r²SCAN", "program": "our DFT code", "energy_above_hull_meV_per_atom": 104, "magnetic_order": "antiferromagnetic"}, "notes_on_the_results": {"notes": ["The remaining notes are on the crystal's structure and ground state.", "Another structure of this formula, one built by analogy with a form of TaWFe₄, in space group P-3m1, lies 46 meV per atom below the crystal.", "In its magnetic order, a distortion strains the crystal by up to 0.6% and shifts atoms by up to 0.05 Å, which is averaged out in the structure that is given."]}, "run_times": {"this_property": ["Our DFT code, r²SCAN single point with Bader charges (12 atoms, 500 k-points, spin-polarised): 39 s on 16 vCPUs (AMD EPYC)."]}}